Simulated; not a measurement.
{"material": "amorphous Zn₀.₉Ta₀.₁O₀.₇N₀.₃ on GaN", "family": "amorphous insulators on GaN and silicon carbide", "design": {"channel": "GaN", "host": "Zn", "guest": "Ta", "share": 0.1, "nitrogen": 0.3}, "what": "one periodic stack of amorphous Zn₀.₉Ta₀.₁O₀.₇N₀.₃ and GaN(0001), with two interfaces", "formula": "Ga120Ta7Zn63H18N143O55", "method": "Quenched from the melt with the learned potential PET-MAD, and partly relaxed in r²SCAN with the channel's inner planes held. The barriers use this stack's line-up, HSE06 edges for the channel, and dielectric-dependent PBE0 edges for the vibrating glass. The channel is two mirrored halves, whose backs are capped with hydrogen and face each other across a gap.", "check_against_measurements": {"summary": "Barriers for holes were compared with 18 photoemission values from three groups, mostly of simple oxides on GaN. A change of insulator within one group's values was 0.63 eV off, against 1.03 eV for predicting no change, but among the metal oxides alone it was hardly better than predicting no change. Barriers for electrons failed the same check (1.6 eV off, no better than no change), and oxynitrides, the interface's own dipole and the other properties are unchecked.", "properties": {"barrier for holes": {"bar": "missed, with an error in a change of 0.63 eV, where 0.5 was allowed and predicting no change gives 1.03", "least_change_taken_as_resolved": "0.65 eV"}}, "failed": {"barrier for electrons": "an error in a change of 1.63 eV, against a bar of 0.50 and 1.60 for predicting no change"}}, "known_limit": "Against 12 measured cases on GaN and SiC, ten of this method's conduction edges were within about 0.8 eV, as often high as low. MgO's was about 3 eV too low, and that of an oxide of Al and Ti 1.5 eV too high. So a change in the barrier for electrons between insulators was no better than predicting none.", "caveats": ["By our own rule, a cell is partly crystallised if its cations' strongest Bragg peak is over half a perfect crystal's. Glassy ones have 0.15 to 0.4 of it, and some lie between.", "The hybrid's gaps of these glasses can miss those of real films by about 2 eV either way. Silica's is 9.9 eV against a measured 8.9 (Afanas'ev and Stesmans, 2000), and MgO's barriers on GaN are 2.3 eV for holes and 0.1 for electrons, against a measured 1.2 and 2.8 (Supardan and colleagues, 2019)."], "against_photoemission": "This very pair wasn't compared. In the check's ZnO on GaN, the barrier for holes is 0.71 eV below one group's measured value. Nitrogen moves the valence edge, and this design may miss by another amount.", "quench_ps": 15.0, "partly_crystallised": false, "strongest_bragg_peak_of_the_cations": 0.276, "barriers_ev": {"electrons": -0.581, "holes": 0.024}, "r2scan_gap_at_one_k_point_ev": 1.343, "largest_force_left_ev_angstrom": 0.05, "structure_from_learned_potential": {"lattice_angstrom": [[9.567, 5.524, 0.0], [-9.567, 5.524, 0.0], [0.0, 0.0, 48.566]], "sites_fractional": [["Ga", 0.9992, 0.4988, 0.5772], ["Ga", 0.1682, 0.8341, 0.5786], ["Ga", 0.999, 0.9971, 0.5761], ["Ga", 0.1646, 0.3291, 0.5785], ["Ga", 0.3357, 0.6669, 0.5775], ["Ga", 0.3343, 0.1659, 0.5755], ["Ga", 0.4955, 0.4954, 0.5771], ["Ga", 0.6687, 0.8308, 0.5767], ["Ga", 0.5014, 0.0011, 0.578], ["Ga", 0.6699, 0.3328, 0.5764], ["Ga", 0.8309, 0.6624, 0.5767], ["Ga", 0.8343, 0.1638, 0.5797], ["N", 0.1676, 0.6663, 0.5651], ["N", 0.3341, 0.9978, 0.5644], ["N", 0.166, 0.1657, 0.5641], ["N", 0.3293, 0.4969, 0.5647], ["N", 0.501, 0.834, 0.5648], ["N", 0.5028, 0.3334, 0.5637], ["N", 0.6639, 0.6617, 0.5641], ["N", 0.8332, 0.9996, 0.564], ["N", 0.6689, 0.1645, 0.5648], ["N", 0.8351, 0.4991, 0.5636], ["N", 0.9999, 0.8301, 0.5647], ["N", 0.9994, 0.3311, 0.5653], ["Ga", 0.1668, 0.6667, 0.5246], ["Ga", 0.3335, 0.9991, 0.5242], ["Ga", 0.1664, 0.167, 0.524], ["Ga", 0.3325, 0.4994, 0.5244], ["Ga", 0.5001, 0.8336, 0.5244], ["Ga", 0.5009, 0.3339, 0.5238], ["Ga", 0.6662, 0.6659, 0.5241], ["Ga", 0.8331, 0.0005, 0.5241], ["Ga", 0.6674, 0.1661, 0.5245], ["Ga", 0.8337, 0.4999, 0.5238], ["Ga", 0.0003, 0.8328, 0.5243], ["Ga", 0.9997, 0.3326, 0.5247], ["N", 0.0, 0.5, 0.5111], ["N", 0.1667, 0.8333, 0.5111], ["N", 0.0, 0.0, 0.5111], ["N", 0.1667, 0.3333, 0.5111], ["N", 0.3333, 0.6667, 0.5111], ["N", 0.3333, 0.1667, 0.5111], ["N", 0.5, 0.5, 0.5111], ["N", 0.6667, 0.8333, 0.5111], ["N", 0.5, 0.0, 0.5111], ["N", 0.6667, 0.3333, 0.5111], ["N", 0.8333, 0.6667, 0.5111], ["N", 0.8333, 0.1667, 0.5111], ["Ga", 0.0, 0.5, 0.4708], ["Ga", 0.1667, 0.8333, 0.4708], ["Ga", 0.0, 0.0, 0.4708], ["Ga", 0.1667, 0.3333, 0.4708], ["Ga", 0.3333, 0.6667, 0.4708], ["Ga", 0.3333, 0.1667, 0.4708], ["Ga", 0.5, 0.5, 0.4708], ["Ga", 0.6667, 0.8333, 0.4708], ["Ga", 0.5, 0.0, 0.4708], ["Ga", 0.6667, 0.3333, 0.4708], ["Ga", 0.8333, 0.6667, 0.4708], ["Ga", 0.8333, 0.1667, 0.4708], ["N", 0.1667, 0.6667, 0.4576], ["N", 0.3333, 1.0, 0.4576], ["N", 0.1667, 0.1667, 0.4576], ["N", 0.3333, 0.5, 0.4576], ["N", 0.5, 0.8333, 0.4576], ["N", 0.5, 0.3333, 0.4576], ["N", 0.6667, 0.6667, 0.4576], ["N", 0.8333, 1.0, 0.4576], ["N", 0.6667, 0.1667, 0.4576], ["N", 0.8333, 0.5, 0.4576], ["N", 0.0, 0.8333, 0.4576], ["N", 1.0, 0.3333, 0.4576], ["Ga", 0.1667, 0.6667, 0.4173], ["Ga", 0.3333, 1.0, 0.4173], ["Ga", 0.1667, 0.1667, 0.4173], ["Ga", 0.3333, 0.5, 0.4173], ["Ga", 0.5, 0.8333, 0.4173], ["Ga", 0.5, 0.3333, 0.4173], ["Ga", 0.6667, 0.6667, 0.4173], ["Ga", 0.8333, 1.0, 0.4173], ["Ga", 0.6667, 0.1667, 0.4173], ["Ga", 0.8333, 0.5, 0.4173], ["Ga", 0.0, 0.8333, 0.4173], ["Ga", 1.0, 0.3333, 0.4173], ["N", 0.0, 0.5, 0.4041], ["N", 0.1667, 0.8333, 0.4041], ["N", 0.0, 0.0, 0.4041], ["N", 0.1667, 0.3333, 0.4041], ["N", 0.3333, 0.6667, 0.4041], ["N", 0.3333, 0.1667, 0.4041], ["N", 0.5, 0.5, 0.4041], ["N", 0.6667, 0.8333, 0.4041], ["N", 0.5, 0.0, 0.4041], ["N", 0.6667, 0.3333, 0.4041], ["N", 0.8333, 0.6667, 0.4041], ["N", 0.8333, 0.1667, 0.4041], ["Ga", 0.0, 0.5, 0.3638], ["Ga", 0.1667, 0.8333, 0.3638], ["Ga", 0.0, 0.0, 0.3638], ["Ga", 0.1667, 0.3333, 0.3638], ["Ga", 0.3333, 0.6667, 0.3638], ["Ga", 0.3333, 0.1667, 0.3638], ["Ga", 0.5, 0.5, 0.3638], ["Ga", 0.6667, 0.8333, 0.3638], ["Ga", 0.5, 0.0, 0.3638], ["Ga", 0.6667, 0.3333, 0.3638], ["Ga", 0.8333, 0.6667, 0.3638], ["Ga", 0.8333, 0.1667, 0.3638], ["N", 0.1667, 0.6667, 0.3506], ["N", 0.3333, 1.0, 0.3506], ["N", 0.1667, 0.1667, 0.3506], ["N", 0.3333, 0.5, 0.3506], ["N", 0.5, 0.8333, 0.3506], ["N", 0.5, 0.3333, 0.3506], ["N", 0.6667, 0.6667, 0.3506], ["N", 0.8333, 1.0, 0.3506], ["N", 0.6667, 0.1667, 0.3506], ["N", 0.8333, 0.5, 0.3506], ["N", 0.0, 0.8333, 0.3506], ["N", 1.0, 0.3333, 0.3506], ["H", 0.3333, 1.0, 0.3296], ["H", 0.1667, 0.1667, 0.3296], ["H", 0.3333, 0.5, 0.3296], ["H", 0.5, 0.8333, 0.3296], ["H", 0.6667, 0.6667, 0.3296], ["H", 0.6667, 0.1667, 0.3296], ["H", 0.8333, 0.5, 0.3296], ["H", 0.0, 0.8333, 0.3296], ["H", 1.0, 0.3333, 0.3296], ["Ga", 0.0021, 0.5053, 0.0005], ["Ga", 0.1713, 0.843, 0.9986], ["Ga", 0.0042, 0.0044, 0.9998], ["Ga", 0.1661, 0.3324, 0.0004], ["Ga", 0.3309, 0.6672, 0.0003], ["Ga", 0.3358, 0.1729, 0.9983], ["Ga", 0.5039, 0.5011, 0.001], ["Ga", 0.6651, 0.8326, 0.9994], ["Ga", 0.5022, 0.0005, 0.0005], ["Ga", 0.6721, 0.337, 0.0017], ["Ga", 0.8344, 0.6742, 0.9982], ["Ga", 0.8339, 0.1678, 0.0009], ["N", 0.168, 0.672, 0.0132], ["N", 0.3385, 0.0066, 0.0129], ["N", 0.1693, 0.1692, 0.0135], ["N", 0.334, 0.5008, 0.0127], ["N", 0.4996, 0.8329, 0.0131], ["N", 0.5035, 0.3354, 0.0136], ["N", 0.6679, 0.6701, 0.0133], ["N", 0.833, 0.0001, 0.0125], ["N", 0.6684, 0.1673, 0.0137], ["N", 0.836, 0.5068, 0.0131], ["N", 0.0018, 0.8373, 0.013], ["N", 0.9996, 0.3355, 0.0127], ["Ga", 0.167, 0.6681, 0.0533], ["Ga", 0.3336, 0.0009, 0.053], ["Ga", 0.1674, 0.1666, 0.0534], ["Ga", 0.3336, 0.5002, 0.0533], ["Ga", 0.5001, 0.8332, 0.0534], ["Ga", 0.4997, 0.3329, 0.0536], ["Ga", 0.6675, 0.6673, 0.0534], ["Ga", 0.8335, 0.9995, 0.0532], ["Ga", 0.6667, 0.1665, 0.0538], ["Ga", 0.834, 0.5017, 0.0533], ["Ga", 0.0003, 0.8335, 0.053], ["Ga", 0.0001, 0.3338, 0.0534], ["N", 0.0, 0.5, 0.0667], ["N", 0.1667, 0.8333, 0.0667], ["N", 0.0, 0.0, 0.0667], ["N", 0.1667, 0.3333, 0.0667], ["N", 0.3333, 0.6667, 0.0667], ["N", 0.3333, 0.1667, 0.0667], ["N", 0.5, 0.5, 0.0667], ["N", 0.6667, 0.8333, 0.0667], ["N", 0.5, 0.0, 0.0667], ["N", 0.6667, 0.3333, 0.0667], ["N", 0.8333, 0.6667, 0.0667], ["N", 0.8333, 0.1667, 0.0667], ["Ga", 0.0, 0.5, 0.107], ["Ga", 0.1667, 0.8333, 0.107], ["Ga", 0.0, 0.0, 0.107], ["Ga", 0.1667, 0.3333, 0.107], ["Ga", 0.3333, 0.6667, 0.107], ["Ga", 0.3333, 0.1667, 0.107], ["Ga", 0.5, 0.5, 0.107], ["Ga", 0.6667, 0.8333, 0.107], ["Ga", 0.5, 0.0, 0.107], ["Ga", 0.6667, 0.3333, 0.107], ["Ga", 0.8333, 0.6667, 0.107], ["Ga", 0.8333, 0.1667, 0.107], ["N", 0.1667, 0.6667, 0.1201], ["N", 0.3333, 1.0, 0.1201], ["N", 0.1667, 0.1667, 0.1201], ["N", 0.3333, 0.5, 0.1201], ["N", 0.5, 0.8333, 0.1201], ["N", 0.5, 0.3333, 0.1201], ["N", 0.6667, 0.6667, 0.1201], ["N", 0.8333, 1.0, 0.1201], ["N", 0.6667, 0.1667, 0.1201], ["N", 0.8333, 0.5, 0.1201], ["N", 0.0, 0.8333, 0.1201], ["N", 1.0, 0.3333, 0.1201], ["Ga", 0.1667, 0.6667, 0.1604], ["Ga", 0.3333, 1.0, 0.1604], ["Ga", 0.1667, 0.1667, 0.1604], ["Ga", 0.3333, 0.5, 0.1604], ["Ga", 0.5, 0.8333, 0.1604], ["Ga", 0.5, 0.3333, 0.1604], ["Ga", 0.6667, 0.6667, 0.1604], ["Ga", 0.8333, 1.0, 0.1604], ["Ga", 0.6667, 0.1667, 0.1604], ["Ga", 0.8333, 0.5, 0.1604], ["Ga", 0.0, 0.8333, 0.1604], ["Ga", 1.0, 0.3333, 0.1604], ["N", 0.0, 0.5, 0.1736], ["N", 0.1667, 0.8333, 0.1736], ["N", 0.0, 0.0, 0.1736], ["N", 0.1667, 0.3333, 0.1736], ["N", 0.3333, 0.6667, 0.1736], ["N", 0.3333, 0.1667, 0.1736], ["N", 0.5, 0.5, 0.1736], ["N", 0.6667, 0.8333, 0.1736], ["N", 0.5, 0.0, 0.1736], ["N", 0.6667, 0.3333, 0.1736], ["N", 0.8333, 0.6667, 0.1736], ["N", 0.8333, 0.1667, 0.1736], ["Ga", 0.0, 0.5, 0.2139], ["Ga", 0.1667, 0.8333, 0.2139], ["Ga", 0.0, 0.0, 0.2139], ["Ga", 0.1667, 0.3333, 0.2139], ["Ga", 0.3333, 0.6667, 0.2139], ["Ga", 0.3333, 0.1667, 0.2139], ["Ga", 0.5, 0.5, 0.2139], ["Ga", 0.6667, 0.8333, 0.2139], ["Ga", 0.5, 0.0, 0.2139], ["Ga", 0.6667, 0.3333, 0.2139], ["Ga", 0.8333, 0.6667, 0.2139], ["Ga", 0.8333, 0.1667, 0.2139], ["N", 0.1667, 0.6667, 0.2271], ["N", 0.3333, 1.0, 0.2271], ["N", 0.1667, 0.1667, 0.2271], ["N", 0.3333, 0.5, 0.2271], ["N", 0.5, 0.8333, 0.2271], ["N", 0.5, 0.3333, 0.2271], ["N", 0.6667, 0.6667, 0.2271], ["N", 0.8333, 1.0, 0.2271], ["N", 0.6667, 0.1667, 0.2271], ["N", 0.8333, 0.5, 0.2271], ["N", 0.0, 0.8333, 0.2271], ["N", 1.0, 0.3333, 0.2271], ["H", 0.3333, 1.0, 0.2481], ["H", 0.1667, 0.1667, 0.2481], ["H", 0.3333, 0.5, 0.2481], ["H", 0.5, 0.8333, 0.2481], ["H", 0.6667, 0.6667, 0.2481], ["H", 0.6667, 0.1667, 0.2481], ["H", 0.8333, 0.5, 0.2481], ["H", 0.0, 0.8333, 0.2481], ["H", 1.0, 0.3333, 0.2481], ["O", 0.3184, 0.7737, 0.7174], ["O", 0.7966, 0.799, 0.7134], ["O", 0.9865, 0.7858, 0.6603], ["N", 0.1779, 0.8557, 0.9594], ["Zn", 0.1449, 0.923, 0.8037], ["O", 0.5163, 0.5039, 0.9625], ["Zn", 0.1454, 0.4992, 0.7859], ["O", 0.681, 0.3304, 0.9632], ["O", 0.8592, 0.1324, 0.818], ["O", 0.8523, 0.9722, 0.6609], ["O", 0.6813, 0.337, 0.6146], ["Zn", 0.8438, 0.8529, 0.9453], ["Zn", 0.7256, 0.3699, 0.7772], ["N", 0.6313, 0.468, 0.7142], ["N", 0.1135, 0.3151, 0.7895], ["Zn", 0.2633, 0.809, 0.7534], ["O", 0.4535, 0.8984, 0.772], ["Zn", 0.3512, 0.5324, 0.8841], ["Zn", 0.4701, 0.9198, 0.6918], ["Zn", 0.167, 0.4264, 0.6857], ["N", 0.5192, 0.0033, 0.9596], ["O", 0.5493, 0.0119, 0.849], ["N", 0.844, 0.1601, 0.6195], ["Zn", 0.975, 0.6742, 0.7782], ["Zn", 0.7894, 0.0548, 0.8805], ["Zn", 0.3217, 0.479, 0.8234], ["O", 0.0088, 0.5163, 0.9619], ["Zn", 0.3694, 0.2632, 0.7909], ["Zn", 0.0738, 0.2227, 0.8254], ["Zn", 0.8599, 0.6176, 0.8961], ["O", 0.1364, 0.8776, 0.763], ["O", 0.4734, 0.4818, 0.6153], ["Zn", 0.9148, 0.2041, 0.7755], ["Zn", 0.1801, 0.0517, 0.7472], ["O", 0.1594, 0.3256, 0.9621], ["O", 0.0835, 0.1083, 0.8533], ["Zn", 0.4911, 0.0822, 0.7843], ["Zn", 0.3454, 0.8305, 0.6351], ["Zn", 0.1808, 0.8839, 0.892], ["O", 0.7071, 0.6103, 0.842], ["Zn", 0.0084, 0.6924, 0.9532], ["Zn", 0.8803, 0.9679, 0.7365], ["Zn", 0.1139, 0.1319, 0.6928], ["O", 0.1566, 0.3177, 0.6182], ["N", 0.0609, 0.1097, 0.7285], ["N", 0.5059, 0.3193, 0.6569], ["N", 0.6294, 0.7707, 0.8084], ["Zn", 0.555, 0.4225, 0.8437], ["N", 0.2836, 0.6295, 0.8135], ["Zn", 0.5149, 0.1786, 0.6329], ["O", 0.0072, 0.2424, 0.6734], ["Zn", 0.1741, 0.2921, 0.7501], ["N", 0.6535, 0.8311, 0.9583], ["O", 0.3452, 0.1778, 0.6127], ["Zn", 0.3322, 0.8386, 0.9472], ["Zn", 0.4865, 0.6506, 0.9463], ["Zn", 0.1667, 0.4899, 0.9436], ["Zn", 0.0013, 0.6644, 0.6322], ["N", 0.3236, 0.2452, 0.7535], ["Zn", 0.6667, 0.9817, 0.6322], ["Ta", 0.1747, 0.6803, 0.8375], ["O", 0.7919, 0.3138, 0.6735], ["O", 0.8229, 0.6452, 0.6149], ["Ta", 0.9851, 0.1271, 0.6395], ["O", 0.3466, 0.4984, 0.9217], ["Zn", 0.3476, 0.6209, 0.7294], ["Zn", 0.6309, 0.7423, 0.8504], ["N", 0.4668, 0.7182, 0.87], ["O", 0.4662, 0.4394, 0.8097], ["Zn", 0.6545, 0.6102, 0.7993], ["Zn", 0.6126, 0.9038, 0.747], ["Zn", 0.9104, 0.7267, 0.8406], ["O", 0.3031, 0.8982, 0.6691], ["Zn", 0.9758, 0.3789, 0.8839], ["Zn", 0.8142, 0.1622, 0.6882], ["O", 0.2689, 0.3838, 0.8584], ["O", 0.326, 0.665, 0.9614], ["Zn", 0.0002, 0.1753, 0.9396], ["Zn", 0.2766, 0.2166, 0.8745], ["Zn", 0.6488, 0.4881, 0.6319], ["Zn", 0.7681, 0.4352, 0.6966], ["N", 0.8837, 0.011, 0.9121], ["O", 0.3191, 0.8409, 0.9066], ["Ta", 0.8084, 0.9421, 0.8069], ["Zn", 0.5331, 0.4776, 0.6823], ["O", 0.8218, 0.1545, 0.9607], ["Zn", 0.6879, 0.8312, 0.6836], ["Zn", 0.1679, 0.7146, 0.6886], ["Zn", 0.1739, 0.9553, 0.6502], ["Ta", 0.3395, 0.3025, 0.6421], ["N", 0.7947, 0.9952, 0.7686], ["Zn", 0.8279, 0.8022, 0.6366], ["O", 0.3334, 0.081, 0.8075], ["N", 0.1737, 0.1313, 0.6572], ["Zn", 0.6139, 0.3267, 0.8904], ["Zn", 0.6824, 0.5011, 0.9466], ["Zn", 0.5093, 0.6694, 0.6359], ["O", 0.9697, 0.6012, 0.7069], ["Zn", 0.338, 0.3469, 0.9455], ["O", 0.9897, 0.9947, 0.614], ["Zn", 0.1703, 0.5017, 0.6306], ["O", 0.5059, 0.0092, 0.6173], ["Zn", 0.4923, 0.3184, 0.7349], ["O", 0.8123, 0.2301, 0.8699], ["O", 0.3424, 0.6679, 0.6163], ["Zn", 0.8526, 0.3754, 0.939], ["N", 0.345, 0.188, 0.9587], ["O", 0.6097, 0.9797, 0.9044], ["N", 0.8331, 0.6811, 0.9583], ["O", 0.1746, 0.4494, 0.726], ["O", 0.2829, 0.8542, 0.856], ["N", 0.757, 0.4472, 0.9125], ["O", 0.0777, 0.5412, 0.8629], ["O", 0.0037, 0.3503, 0.9206], ["O", 0.9545, 0.9038, 0.8073], ["Zn", 0.01, 0.4869, 0.733], ["Ta", 0.4555, 0.877, 0.8778], ["Zn", 0.651, 0.6281, 0.7333], ["O", 0.1575, 0.5702, 0.6656], ["O", 0.9969, 0.498, 0.6161], ["O", 0.6351, 0.2377, 0.809], ["Zn", 0.4561, 0.121, 0.8396], ["N", 0.174, 0.0559, 0.9019], ["N", 0.0498, 0.7177, 0.817], ["O", 0.8068, 0.9226, 0.8547], ["N", 0.4688, 0.259, 0.8657], ["O", 0.6506, 0.6527, 0.6604], ["Ta", 0.9917, 0.9784, 0.8837], ["O", 0.1736, 0.8302, 0.6168], ["Zn", 0.7333, 0.189, 0.8345], ["Zn", 0.9108, 0.7344, 0.6965], ["O", 0.6727, 0.8228, 0.6143], ["Zn", 0.1822, 0.0235, 0.9436], ["O", 0.3379, 0.4391, 0.6683], ["O", 0.5743, 0.2166, 0.754], ["Zn", 0.6937, 0.1705, 0.7347], ["Zn", 0.4619, 0.7687, 0.798], ["O", 0.5293, 0.6981, 0.7431], ["O", 0.8593, 0.3246, 0.7537], ["Zn", 0.5008, 0.1675, 0.9534], ["Ta", 0.6711, 0.9967, 0.9425], ["O", 0.1053, 0.6146, 0.7635], ["N", 0.9706, 0.7881, 0.8798], ["O", 0.5438, 0.846, 0.6616], ["N", 0.6588, 0.021, 0.7106], ["O", 0.7716, 0.5653, 0.7767], ["Zn", 0.8368, 0.3273, 0.6345], ["O", 0.0077, 0.0175, 0.9616]]}, "structure_after_r2scan": {"lattice_angstrom": [[9.567, 5.524, 0.0], [-9.567, 5.524, 0.0], [0.0, 0.0, 48.566]], "sites_fractional": [["Ga", 0.997, 0.4969, 0.5774], ["Ga", 0.1657, 0.8322, 0.5789], ["Ga", 0.9968, 0.9951, 0.5763], ["Ga", 0.1624, 0.3268, 0.5788], ["Ga", 0.3329, 0.6648, 0.5778], ["Ga", 0.332, 0.1644, 0.5756], ["Ga", 0.4932, 0.4937, 0.5775], ["Ga", 0.6663, 0.8285, 0.5769], ["Ga", 0.4987, 0.9993, 0.5782], ["Ga", 0.6677, 0.3312, 0.5766], ["Ga", 0.8282, 0.6603, 0.577], ["Ga", 0.8319, 0.1614, 0.5799], ["N", 0.1655, 0.6648, 0.5651], ["N", 0.3318, 0.9964, 0.5645], ["N", 0.1637, 0.1639, 0.5642], ["N", 0.3272, 0.495, 0.5649], ["N", 0.4989, 0.8323, 0.565], ["N", 0.5007, 0.332, 0.5638], ["N", 0.6615, 0.6597, 0.5642], ["N", 0.8311, 0.9973, 0.5641], ["N", 0.6669, 0.163, 0.5649], ["N", 0.8331, 0.4975, 0.5637], ["N", 0.9977, 0.8283, 0.5648], ["N", 0.9976, 0.3293, 0.5654], ["Ga", 0.1665, 0.6666, 0.5247], ["Ga", 0.3332, 0.999, 0.5243], ["Ga", 0.1661, 0.1669, 0.5241], ["Ga", 0.3322, 0.4992, 0.5245], ["Ga", 0.4999, 0.8335, 0.5246], ["Ga", 0.5007, 0.3339, 0.524], ["Ga", 0.666, 0.6657, 0.5242], ["Ga", 0.8329, 0.0003, 0.5243], ["Ga", 0.6671, 0.1659, 0.5246], ["Ga", 0.8335, 0.4998, 0.5239], ["Ga", 0.0, 0.8326, 0.5244], ["Ga", 0.9996, 0.3324, 0.5249], ["N", 0.0, 0.5, 0.5111], ["N", 0.1667, 0.8333, 0.5111], ["N", 0.0, 0.0, 0.5111], ["N", 0.1667, 0.3333, 0.5111], ["N", 0.3333, 0.6667, 0.5111], ["N", 0.3333, 0.1667, 0.5111], ["N", 0.5, 0.5, 0.5111], ["N", 0.6667, 0.8333, 0.5111], ["N", 0.5, 0.0, 0.5111], ["N", 0.6667, 0.3333, 0.5111], ["N", 0.8333, 0.6667, 0.5111], ["N", 0.8333, 0.1667, 0.5111], ["Ga", 0.0, 0.5, 0.4708], ["Ga", 0.1667, 0.8333, 0.4708], ["Ga", 0.0, 0.0, 0.4708], ["Ga", 0.1667, 0.3333, 0.4708], ["Ga", 0.3333, 0.6667, 0.4708], ["Ga", 0.3333, 0.1667, 0.4708], ["Ga", 0.5, 0.5, 0.4708], ["Ga", 0.6667, 0.8333, 0.4708], ["Ga", 0.5, 0.0, 0.4708], ["Ga", 0.6667, 0.3333, 0.4708], ["Ga", 0.8333, 0.6667, 0.4708], ["Ga", 0.8333, 0.1667, 0.4708], ["N", 0.1667, 0.6667, 0.4576], ["N", 0.3333, 1.0, 0.4576], ["N", 0.1667, 0.1667, 0.4576], ["N", 0.3333, 0.5, 0.4576], ["N", 0.5, 0.8333, 0.4576], ["N", 0.5, 0.3333, 0.4576], ["N", 0.6667, 0.6667, 0.4576], ["N", 0.8333, 1.0, 0.4576], ["N", 0.6667, 0.1667, 0.4576], ["N", 0.8333, 0.5, 0.4576], ["N", 0.0, 0.8333, 0.4576], ["N", 1.0, 0.3333, 0.4576], ["Ga", 0.1667, 0.6667, 0.4173], ["Ga", 0.3333, 1.0, 0.4173], ["Ga", 0.1667, 0.1667, 0.4173], ["Ga", 0.3333, 0.5, 0.4173], ["Ga", 0.5, 0.8333, 0.4173], ["Ga", 0.5, 0.3333, 0.4173], ["Ga", 0.6667, 0.6667, 0.4173], ["Ga", 0.8333, 1.0, 0.4173], ["Ga", 0.6667, 0.1667, 0.4173], ["Ga", 0.8333, 0.5, 0.4173], ["Ga", 0.0, 0.8333, 0.4173], ["Ga", 1.0, 0.3333, 0.4173], ["N", 0.0, 0.5, 0.4041], ["N", 0.1667, 0.8333, 0.4041], ["N", 0.0, 0.0, 0.4041], ["N", 0.1667, 0.3333, 0.4041], ["N", 0.3333, 0.6667, 0.4041], ["N", 0.3333, 0.1667, 0.4041], ["N", 0.5, 0.5, 0.4041], ["N", 0.6667, 0.8333, 0.4041], ["N", 0.5, 0.0, 0.4041], ["N", 0.6667, 0.3333, 0.4041], ["N", 0.8333, 0.6667, 0.4041], ["N", 0.8333, 0.1667, 0.4041], ["Ga", 0.0, 0.5, 0.3638], ["Ga", 0.1667, 0.8333, 0.3638], ["Ga", 0.0, 0.0, 0.3638], ["Ga", 0.1667, 0.3333, 0.3638], ["Ga", 0.3333, 0.6667, 0.3638], ["Ga", 0.3333, 0.1667, 0.3638], ["Ga", 0.5, 0.5, 0.3638], ["Ga", 0.6667, 0.8333, 0.3638], ["Ga", 0.5, 0.0, 0.3638], ["Ga", 0.6667, 0.3333, 0.3638], ["Ga", 0.8333, 0.6667, 0.3638], ["Ga", 0.8333, 0.1667, 0.3638], ["N", 0.1667, 0.6667, 0.3506], ["N", 0.3333, 1.0, 0.3506], ["N", 0.1667, 0.1667, 0.3506], ["N", 0.3333, 0.5, 0.3506], ["N", 0.5, 0.8333, 0.3506], ["N", 0.5, 0.3333, 0.3506], ["N", 0.6667, 0.6667, 0.3506], ["N", 0.8333, 1.0, 0.3506], ["N", 0.6667, 0.1667, 0.3506], ["N", 0.8333, 0.5, 0.3506], ["N", 0.0, 0.8333, 0.3506], ["N", 1.0, 0.3333, 0.3506], ["H", 0.3333, 1.0, 0.3296], ["H", 0.1667, 0.1667, 0.3296], ["H", 0.3333, 0.5, 0.3296], ["H", 0.5, 0.8333, 0.3296], ["H", 0.6667, 0.6667, 0.3296], ["H", 0.6667, 0.1667, 0.3296], ["H", 0.8333, 0.5, 0.3296], ["H", 0.0, 0.8333, 0.3296], ["H", 1.0, 0.3333, 0.3296], ["Ga", 0.0028, 0.5061, 0.0008], ["Ga", 0.1708, 0.8426, 0.9987], ["Ga", 0.0042, 0.005, 0.9999], ["Ga", 0.1663, 0.3327, 0.0006], ["Ga", 0.331, 0.6684, 0.0006], ["Ga", 0.3364, 0.1729, 0.9984], ["Ga", 0.5053, 0.5019, 0.0009], ["Ga", 0.6653, 0.834, 0.9996], ["Ga", 0.5028, 0.0016, 1.0], ["Ga", 0.6721, 0.3375, 0.0014], ["Ga", 0.8346, 0.6746, 0.998], ["Ga", 0.8338, 0.1685, 0.0009], ["N", 0.1683, 0.6727, 0.0135], ["N", 0.3388, 0.0066, 0.0128], ["N", 0.1698, 0.1694, 0.0136], ["N", 0.3351, 0.5017, 0.0127], ["N", 0.5001, 0.8343, 0.0132], ["N", 0.5041, 0.336, 0.0137], ["N", 0.6687, 0.6714, 0.0133], ["N", 0.8333, 0.0012, 0.0127], ["N", 0.6687, 0.1684, 0.0136], ["N", 0.8362, 0.5073, 0.013], ["N", 0.0017, 0.8378, 0.0131], ["N", 0.9999, 0.3359, 0.013], ["Ga", 0.167, 0.6682, 0.0534], ["Ga", 0.3337, 0.0009, 0.0529], ["Ga", 0.1674, 0.1666, 0.0534], ["Ga", 0.3337, 0.5003, 0.0532], ["Ga", 0.5002, 0.8336, 0.0534], ["Ga", 0.4999, 0.333, 0.0535], ["Ga", 0.6677, 0.6676, 0.0533], ["Ga", 0.8335, 0.9997, 0.0532], ["Ga", 0.6665, 0.1666, 0.0537], ["Ga", 0.8338, 0.5018, 0.0532], ["Ga", 0.0002, 0.8335, 0.0529], ["Ga", 0.0, 0.3338, 0.0535], ["N", 0.0, 0.5, 0.0667], ["N", 0.1667, 0.8333, 0.0667], ["N", 0.0, 0.0, 0.0667], ["N", 0.1667, 0.3333, 0.0667], ["N", 0.3333, 0.6667, 0.0667], ["N", 0.3333, 0.1667, 0.0667], ["N", 0.5, 0.5, 0.0667], ["N", 0.6667, 0.8333, 0.0667], ["N", 0.5, 0.0, 0.0667], ["N", 0.6667, 0.3333, 0.0667], ["N", 0.8333, 0.6667, 0.0667], ["N", 0.8333, 0.1667, 0.0667], ["Ga", 0.0, 0.5, 0.107], ["Ga", 0.1667, 0.8333, 0.107], ["Ga", 0.0, 0.0, 0.107], ["Ga", 0.1667, 0.3333, 0.107], ["Ga", 0.3333, 0.6667, 0.107], ["Ga", 0.3333, 0.1667, 0.107], ["Ga", 0.5, 0.5, 0.107], ["Ga", 0.6667, 0.8333, 0.107], ["Ga", 0.5, 0.0, 0.107], ["Ga", 0.6667, 0.3333, 0.107], ["Ga", 0.8333, 0.6667, 0.107], ["Ga", 0.8333, 0.1667, 0.107], ["N", 0.1667, 0.6667, 0.1201], ["N", 0.3333, 1.0, 0.1201], ["N", 0.1667, 0.1667, 0.1201], ["N", 0.3333, 0.5, 0.1201], ["N", 0.5, 0.8333, 0.1201], ["N", 0.5, 0.3333, 0.1201], ["N", 0.6667, 0.6667, 0.1201], ["N", 0.8333, 1.0, 0.1201], ["N", 0.6667, 0.1667, 0.1201], ["N", 0.8333, 0.5, 0.1201], ["N", 0.0, 0.8333, 0.1201], ["N", 1.0, 0.3333, 0.1201], ["Ga", 0.1667, 0.6667, 0.1604], ["Ga", 0.3333, 1.0, 0.1604], ["Ga", 0.1667, 0.1667, 0.1604], ["Ga", 0.3333, 0.5, 0.1604], ["Ga", 0.5, 0.8333, 0.1604], ["Ga", 0.5, 0.3333, 0.1604], ["Ga", 0.6667, 0.6667, 0.1604], ["Ga", 0.8333, 1.0, 0.1604], ["Ga", 0.6667, 0.1667, 0.1604], ["Ga", 0.8333, 0.5, 0.1604], ["Ga", 0.0, 0.8333, 0.1604], ["Ga", 1.0, 0.3333, 0.1604], ["N", 0.0, 0.5, 0.1736], ["N", 0.1667, 0.8333, 0.1736], ["N", 0.0, 0.0, 0.1736], ["N", 0.1667, 0.3333, 0.1736], ["N", 0.3333, 0.6667, 0.1736], ["N", 0.3333, 0.1667, 0.1736], ["N", 0.5, 0.5, 0.1736], ["N", 0.6667, 0.8333, 0.1736], ["N", 0.5, 0.0, 0.1736], ["N", 0.6667, 0.3333, 0.1736], ["N", 0.8333, 0.6667, 0.1736], ["N", 0.8333, 0.1667, 0.1736], ["Ga", 0.0, 0.5, 0.2139], ["Ga", 0.1667, 0.8333, 0.2139], ["Ga", 0.0, 0.0, 0.2139], ["Ga", 0.1667, 0.3333, 0.2139], ["Ga", 0.3333, 0.6667, 0.2139], ["Ga", 0.3333, 0.1667, 0.2139], ["Ga", 0.5, 0.5, 0.2139], ["Ga", 0.6667, 0.8333, 0.2139], ["Ga", 0.5, 0.0, 0.2139], ["Ga", 0.6667, 0.3333, 0.2139], ["Ga", 0.8333, 0.6667, 0.2139], ["Ga", 0.8333, 0.1667, 0.2139], ["N", 0.1667, 0.6667, 0.2271], ["N", 0.3333, 1.0, 0.2271], ["N", 0.1667, 0.1667, 0.2271], ["N", 0.3333, 0.5, 0.2271], ["N", 0.5, 0.8333, 0.2271], ["N", 0.5, 0.3333, 0.2271], ["N", 0.6667, 0.6667, 0.2271], ["N", 0.8333, 1.0, 0.2271], ["N", 0.6667, 0.1667, 0.2271], ["N", 0.8333, 0.5, 0.2271], ["N", 0.0, 0.8333, 0.2271], ["N", 1.0, 0.3333, 0.2271], ["H", 0.3333, 1.0, 0.2481], ["H", 0.1667, 0.1667, 0.2481], ["H", 0.3333, 0.5, 0.2481], ["H", 0.5, 0.8333, 0.2481], ["H", 0.6667, 0.6667, 0.2481], ["H", 0.6667, 0.1667, 0.2481], ["H", 0.8333, 0.5, 0.2481], ["H", 0.0, 0.8333, 0.2481], ["H", 1.0, 0.3333, 0.2481], ["O", 0.3086, 0.7592, 0.7177], ["O", 0.7836, 0.7847, 0.7145], ["O", 0.9781, 0.777, 0.6609], ["N", 0.1772, 0.8559, 0.9596], ["Zn", 0.1337, 0.9132, 0.8031], ["O", 0.5198, 0.5049, 0.9626], ["Zn", 0.133, 0.4877, 0.7866], ["O", 0.6816, 0.3326, 0.963], ["O", 0.8397, 0.1219, 0.819], ["O", 0.8468, 0.9644, 0.6614], ["O", 0.6768, 0.3331, 0.6147], ["Zn", 0.8434, 0.8545, 0.9453], ["Zn", 0.7069, 0.3601, 0.7744], ["N", 0.6243, 0.4587, 0.7149], ["N", 0.0899, 0.2991, 0.7881], ["Zn", 0.2489, 0.7943, 0.7533], ["O", 0.4382, 0.8845, 0.7725], ["Zn", 0.3656, 0.5434, 0.887], ["Zn", 0.4575, 0.9046, 0.6918], ["Zn", 0.1588, 0.4144, 0.686], ["N", 0.5226, 0.0056, 0.9595], ["O", 0.5403, 0.0067, 0.8479], ["N", 0.8379, 0.1537, 0.6197], ["Zn", 0.9605, 0.6622, 0.7778], ["Zn", 0.7746, 0.0604, 0.8799], ["Zn", 0.324, 0.4799, 0.8269], ["O", 0.0122, 0.5183, 0.9624], ["Zn", 0.3653, 0.2608, 0.7908], ["Zn", 0.057, 0.2102, 0.823], ["Zn", 0.8613, 0.6244, 0.8952], ["O", 0.1234, 0.8654, 0.7628], ["O", 0.4697, 0.4791, 0.6157], ["Zn", 0.8962, 0.194, 0.7732], ["Zn", 0.1683, 0.0408, 0.7471], ["O", 0.1587, 0.3257, 0.9626], ["O", 0.0699, 0.1353, 0.8564], ["Zn", 0.4759, 0.071, 0.7833], ["Zn", 0.3395, 0.8256, 0.6354], ["Zn", 0.1678, 0.8842, 0.8919], ["O", 0.696, 0.6058, 0.8442], ["Zn", 0.0083, 0.6921, 0.9521], ["Zn", 0.8645, 0.9562, 0.7362], ["Zn", 0.1032, 0.1182, 0.6933], ["O", 0.1513, 0.3125, 0.6186], ["N", 0.0465, 0.0976, 0.7288], ["N", 0.5, 0.3128, 0.6577], ["N", 0.6188, 0.7643, 0.8099], ["Zn", 0.5313, 0.4184, 0.8488], ["N", 0.2692, 0.6137, 0.8149], ["Zn", 0.5096, 0.1746, 0.633], ["O", 0.9986, 0.2318, 0.6739], ["Zn", 0.1604, 0.2803, 0.7498], ["N", 0.6543, 0.8338, 0.9585], ["O", 0.3405, 0.1758, 0.6128], ["Zn", 0.3344, 0.8436, 0.9468], ["Zn", 0.4872, 0.6522, 0.9476], ["Zn", 0.1678, 0.491, 0.9438], ["Zn", 0.9946, 0.6596, 0.6322], ["N", 0.3108, 0.2349, 0.7537], ["Zn", 0.6592, 0.9762, 0.6321], ["Ta", 0.1604, 0.673, 0.8376], ["O", 0.7808, 0.3001, 0.6736], ["O", 0.8171, 0.6411, 0.6151], ["Ta", 0.9788, 0.1202, 0.6399], ["O", 0.3436, 0.4995, 0.9239], ["Zn", 0.3394, 0.6075, 0.73], ["Zn", 0.6265, 0.7418, 0.8518], ["N", 0.4647, 0.7245, 0.8716], ["O", 0.4576, 0.4305, 0.8108], ["Zn", 0.642, 0.5988, 0.8016], ["Zn", 0.5954, 0.886, 0.7474], ["Zn", 0.9003, 0.7279, 0.8407], ["O", 0.2922, 0.8865, 0.6698], ["Zn", 0.9557, 0.383, 0.8857], ["Zn", 0.8044, 0.1495, 0.6883], ["O", 0.3337, 0.4, 0.8618], ["O", 0.3268, 0.6688, 0.9619], ["Zn", 0.0009, 0.1785, 0.9396], ["Zn", 0.2963, 0.2172, 0.8804], ["Zn", 0.643, 0.483, 0.6324], ["Zn", 0.754, 0.4198, 0.6964], ["N", 0.8725, 0.0181, 0.9128], ["O", 0.3119, 0.8489, 0.9064], ["Ta", 0.7952, 0.937, 0.8068], ["Zn", 0.5266, 0.4733, 0.6833], ["O", 0.8206, 0.1553, 0.9613], ["Zn", 0.6795, 0.8264, 0.6848], ["Zn", 0.1558, 0.7023, 0.6888], ["Zn", 0.166, 0.9472, 0.6509], ["Ta", 0.334, 0.2961, 0.6427], ["N", 0.7789, 0.9847, 0.7687], ["Zn", 0.8206, 0.795, 0.6375], ["O", 0.3217, 0.0716, 0.8071], ["N", 0.1677, 0.1244, 0.6576], ["Zn", 0.6499, 0.3098, 0.8868], ["Zn", 0.6856, 0.5016, 0.9448], ["Zn", 0.5037, 0.6652, 0.6363], ["O", 0.9596, 0.5909, 0.7065], ["Zn", 0.339, 0.3471, 0.9462], ["O", 0.9862, 0.9913, 0.6142], ["Zn", 0.1651, 0.4962, 0.631], ["O", 0.4992, 0.0047, 0.6174], ["Zn", 0.4768, 0.3091, 0.7342], ["O", 0.784, 0.2372, 0.871], ["O", 0.3363, 0.663, 0.6165], ["Zn", 0.8557, 0.3781, 0.94], ["N", 0.3449, 0.1869, 0.959], ["O", 0.6014, 0.9857, 0.9043], ["N", 0.8333, 0.6825, 0.9582], ["O", 0.1641, 0.4385, 0.7262], ["O", 0.2709, 0.8461, 0.8555], ["N", 0.7711, 0.4519, 0.9116], ["O", 0.0631, 0.5384, 0.8634], ["O", 0.0037, 0.3499, 0.9206], ["O", 0.9473, 0.9066, 0.8091], ["Zn", 0.9997, 0.4767, 0.7325], ["Ta", 0.4467, 0.8806, 0.8775], ["Zn", 0.6511, 0.6155, 0.7371], ["O", 0.1493, 0.5585, 0.6662], ["O", 0.9923, 0.494, 0.6162], ["O", 0.623, 0.2309, 0.8067], ["Zn", 0.4464, 0.1217, 0.8384], ["N", 0.1651, 0.0592, 0.9028], ["N", 0.0344, 0.7087, 0.8168], ["O", 0.7996, 0.9245, 0.8571], ["N", 0.4796, 0.2466, 0.8682], ["O", 0.6446, 0.6469, 0.661], ["Ta", 0.9824, 0.9914, 0.8837], ["O", 0.1681, 0.8262, 0.6171], ["Zn", 0.7183, 0.1854, 0.8335], ["Zn", 0.8942, 0.7197, 0.6965], ["O", 0.6681, 0.818, 0.6145], ["Zn", 0.1796, 0.0228, 0.9436], ["O", 0.3328, 0.4328, 0.6688], ["O", 0.5559, 0.1997, 0.7522], ["Zn", 0.6749, 0.1537, 0.7331], ["Zn", 0.4485, 0.7583, 0.7991], ["O", 0.5182, 0.6805, 0.7449], ["O", 0.8417, 0.3134, 0.7516], ["Zn", 0.5022, 0.1688, 0.9521], ["Ta", 0.6756, 0.9986, 0.9416], ["O", 0.0902, 0.601, 0.7637], ["N", 0.9649, 0.7988, 0.8793], ["O", 0.5351, 0.8376, 0.6611], ["N", 0.6483, 0.0016, 0.7102], ["O", 0.7541, 0.5604, 0.7751], ["Zn", 0.8315, 0.3213, 0.6346], ["O", 0.0061, 0.0183, 0.9619]]}, "definitions": "The barrier for holes is the channel's valence edge less the insulator's, and that for electrons is the insulator's conduction edge less the channel's. By our own rule, the glass's valence edge passes over one filled level for every 20 anions, which in oxides usually puts it 0.2 to 0.7 eV under the highest, and with nitrogen can put it further. Its conduction edge passes over up to as many empty levels that are spread over fewer than ten atoms.", "run_times": ["r²SCAN and HSE06 on the channel's crystal (4 atoms): 11 s on 16 vCPUs (Intel Xeon).", "melt, quench and vibrations of the glass with PET-MAD, 6 runs (140 atoms): 3,930 to 4,071 s each on 4 vCPUs (AMD EPYC).", "r²SCAN relaxation of the glass in the DFT code, 6 runs (140 atoms): 336 to 2,081 s each on 16 vCPUs (AMD EPYC, Intel Xeon).", "levels of the glass in the DFT code, once with HSE06 and twice with dielectric-dependent PBE0, 6 runs (140 atoms): 704 to 1,153 s each on 16 vCPUs (AMD EPYC).", "melt and quench of the insulator on the channel with PET-MAD, 10 runs (316 atoms): 930 to 1,971 s each on 16 vCPUs (AMD EPYC, Intel Xeon).", "r²SCAN relaxation of the stack in the DFT code, 10 runs (406 atoms): 478 to 844 s each on 16 vCPUs (AMD EPYC, Intel Xeon)."]}